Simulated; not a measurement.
{"formula": "BaLa2PtO5", "space_group": "P4/mbm", "property": "surface energy and band edges", "of": {"face": "(1 0 1)", "termination": "La, with 2 O at 0.30 Å beneath it as cut"}, "method": {"name": "r²SCAN on a slab, with HSE06 for the band edges that are marked so", "program": "dft", "known_error": "In our tests on ten faces, ionisation energies were on average 0.4 eV off in HSE06 and 0.8 in r²SCAN, and up to 1.1 and 1.7 too low (MgO), and seven faces' affinities 0.3 and 0.4 eV off on average, and up to 0.9 and 1.2; the surface energy is untested."}, "notes": ["The band edges are the crystal's own, and leave out the face's states in the gap.", "The cut breaks 12.7 La–O (2.34 to 2.67 Å), 9.5 Ba–O (2.97 to 3.04 Å) and 3.2 Pt–O (2.01 Å) bonds per nm², for the two new faces together.", "The slab is bare and stoichiometric. A learned potential (PET-OMat) chose its cut and starting positions, from which r²SCAN relaxed it, with its middle held. A reconstruction may have been missed.", "The remaining notes are on the crystal's structure and ground state.", "In our tests on compounds of Rh, Ir, Pd, Pt or Au with oxygen or a halogen, the gap in r²SCAN was typically 30 to 50% narrower than HSE06's, which may itself be too wide.", "With spin–orbit coupling a gap in r²SCAN is usually too narrow, so it needn't be nearer the real one than the gap without."], "caution": "Some of these results are doubtful; see the notes after them.", "structure": {"cell": {"a": 6.908, "c": 5.945}, "sites": [["Ba", "2a", 0, 0, 0], ["La", "4h", 0.1753, 0.6753, 0.5], ["Pt", "2d", 0, 0.5, 0], ["O", "2b", 0, 0, 0.5], ["O", "8k", 0.3586, 0.8586, 0.2464]], "relaxed_in": "r²SCAN", "starting_structure": "a measured one from the Crystallography Open Database", "slab": {"atoms": 90, "thickness_A": 22.5, "surface_cell": {"a": 6.91, "b": 9.11, "gamma": 90.0}}}, "values": {"surface_energy_J_per_m2": 1.19, "ionisation_energy_eV": 3.81, "electron_affinity_eV": 1.1, "ionisation_energy_hse06_eV": 4.49, "electron_affinity_hse06_eV": 0.82, "gap_at_face_eV": 1.23, "empty_surface_states_below_conduction_bottom_eV": 1.47, "tensile_surface_stress_averaged_over_directions_N_per_m": 1.4, "outer_atoms_move_out_from_slab_middle_A": {"La": -0.18}}, "ground_state": {"method": "r²SCAN", "program": "dft", "energy_above_hull_meV_per_atom": 0, "magnetic_order": "none"}, "notes_on_the_results": {"notes": ["Relaxing moves O atoms by up to 1.0 Å, so the values are of a face that has rearranged, and may no longer end as it was cut.", "The values leave out spin–orbit coupling, which takes the crystal's gap from 2.71 to 2.57 eV, and can move both band edges."]}, "run_times": {"this_property": ["The learned potential PET-OMat, first guess at the structure, which DFT may not use (18 atoms): 12 s on 4 vCPUs (AMD EPYC).", "The learned potential PET-OMat, screening and relaxations of candidate slabs, 3 runs (at most 128 atoms): from 94 s (1 face) to 5.9 min (13 faces) on 16 vCPUs (AMD EPYC), summing to 11 min.", "r²SCAN relaxation in a fixed cell, 10 runs (cell with vacuum): from 27 s (36 atoms, 9 k-points, 6 steps) to 4.5 min (180 atoms, 4 k-points, 6 steps) on 16 vCPUs (AMD EPYC), summing to 17 min.", "r²SCAN single point, 10 runs (cell with vacuum): from 27 s (36 atoms, 25 k-points) to 4.8 min (180 atoms, 6 k-points) on 16 vCPUs (AMD EPYC), summing to 14 min.", "r²SCAN single point, 10 runs: from 15 s (18 atoms, 54 k-points) to 80 s (54 atoms, 6 k-points, cell with vacuum) on 4 vCPUs (AMD EPYC), summing to 6.7 min.", "r²SCAN single point with band energies, 5 runs (cell with vacuum): from 86 s (54 atoms, 12 k-points, bands at 22 k-points) to 10 min (180 atoms, 6 k-points, bands at 12 k-points) on 16 vCPUs (AMD EPYC), summing to 19 min.", "r²SCAN single point with band energies, 2 runs (18 atoms, 36 k-points, bands at 1 k-point): 9 s each on 4 vCPUs (AMD EPYC).", "HSE06 single point with band energies (18 atoms, 36 k-points, bands at 4 k-points): 28 s on 16 vCPUs (AMD EPYC).", "HSE06 single point, 4 runs (cell with vacuum): from 8.8 min (36 atoms, 6 k-points) to 88 min (54 atoms, 4 k-points) on 16 vCPUs (AMD EPYC), summing to 2.3 h.", "HSE06 single point, out of memory (108 atoms, 4 k-points, cell with vacuum): 53 s on 16 vCPUs (AMD EPYC).", "Together these used 54 vCPU-hours.", "These runs were for 5 cuts of its faces together."]}}